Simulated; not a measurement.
{"formula": "VFe3Co2", "space_group": "C2/m", "property": "plasma frequency and Fermi velocity", "method": {"name": "r²SCAN", "program": "The DFT code and BoltzTraP2 26.3.1", "known_error": "In our tests on 28 metals, its plasma frequencies missed the measured ones by 13% in the median and were mostly too high, most of all in the magnets Fe and FeSn, at 1.7 and 2.6 times the measured."}, "notes": ["BoltzTraP2 interpolated the bands from 1139 irreducible k-points. The sums over the Fermi surface are at 300 K, without spin–orbit coupling. The plasma frequency is Drude's, unscreened. All electrons are taken to have one mean free path λ, which isn't calculated. Correlations that make electrons heavier are left out.", "These are the figures of the magnetic order that is given, and can change much with that order.", "The remaining notes are on the crystal's structure and ground state.", "r²SCAN puts the magnetic metals Cr, Fe and Co too low in energy beside many of their compounds, so one that has been made can seem unstable, most of all where that element is among its competing phases.", "r²SCAN can give a metal moments that are too large, or that the real one lacks, and can choose the wrong order."], "values": {"plasma_frequency_eV": 3.12, "rms_fermi_velocity_1e5_m_per_s": 2.8, "resistivity_times_mean_free_path_1e-16_ohm_m2": 15.2, "lowest_plasma_frequency_eV": 2.64, "highest_plasma_frequency_eV": 3.49, "resistivity_times_mean_free_path_along_best_axis_1e-16_ohm_m2": 12.0, "resistivity_times_mean_free_path_along_worst_axis_1e-16_ohm_m2": 21.2, "spin_polarisation_of_current_percent": 9}, "structure": {"cell": {"a": 14.559, "b": 2.876, "c": 8.048, "beta": 123.73}, "sites": [["V", "4i", 0.0849, 0, 0.4551], ["Fe", "4i", 0.0836, 0, 0.9555], ["Fe", "4i", 0.2494, 0, 0.8714], ["Fe", "4i", 0.4164, 0, 0.7935], ["Co", "4i", 0.2491, 0, 0.3732], ["Co", "4i", 0.4161, 0, 0.2923]], "relaxed_in": "r²SCAN", "starting_structure": "a calculated one from the Alexandria database"}, "ground_state": {"method": "r²SCAN", "program": "dft", "energy_above_hull_meV_per_atom": 85, "magnetic_order": "ferrimagnetic"}, "notes_on_the_results": {"notes": ["The plasma frequency is 3.49 eV along b, 3.17 normal to the ab plane and 2.64 along a, with a root mean square of 3.12.", "The resistivity times λ is 12.0 × 10⁻¹⁶ Ω m² along b, 15.0 at 3° from the normal to the ab plane and 21.2 at 3° from a, with a harmonic mean of 15.2.", "The mean plasma frequency is 2.30 eV for the majority spin and 2.11 eV for the minority spin, which add in squares. In these sums the two spins have 0.27 and 0.28 states per eV and atom, with root-mean-square velocities of 2.95 and 2.65 × 10⁵ m/s. With one relaxation time, the current's spin polarisation is 9%, in favour of the majority spin."]}, "run_times": {"this_property": ["r²SCAN single point with band energies, 9 runs (12 atoms, 648 k-points, spin-polarised): from 19 s (bands at 157 k-points) to 2.5 min (bands at 320 k-points) on 16 vCPUs, summing to 9.0 min.", "BoltzTraP2, band interpolation and Boltzmann transport, 3 runs (12 atoms, 18 bands): from 5 s (157 irreducible k-points) to 10 s (1,139 irreducible k-points) on 4 vCPUs (Intel Xeon), summing to 21 s.", "Together these used 2.4 vCPU-hours."]}}